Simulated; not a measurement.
{"formula": "Ca2Ru3B5", "space_group": "C2", "property": "relaxed structure and formation energy", "method": {"name": "r²SCAN", "program": "dft", "known_error": "On alloys and other crystals with few anions or none in our tests, it missed measured formation enthalpies by 0.05 eV per atom and volumes by 1.5% on average. Its competing phases and elements may have used one too. Put on one zero, their energies agreed within 0.13 meV per atom in nine of ten, but about one magnetic run in fifty ended in another state."}, "notes": ["A learned potential took the relaxation's first steps, and DFT finished it. No distortion of lower symmetry was looked for, except any that an order of spins or orbitals brings, so the crystal may be unstable against one.", "The hull is built from a list of measured and predicted phases of these elements, in the same method. Most of those were relaxed by a learned potential and then loosely by DFT, which in a few left the potential's cell as it was.", "In our tests the cohesive energies of 22 transition metals missed by 0.4 eV per atom on average, and a compound carries its elements' errors in proportion.", "The states at the Fermi level are averaged over about 0.1 eV.", "A label such as Ru1 counts that element's sites, in the structure's order.", "The formation energy is relative to fcc Ca, hcp Ru and α-rhombohedral B.", "Our list of phases has no other structure of this formula, so none was compared."], "values": {"formation_energy_eV_per_atom": -0.466, "energy_above_hull_meV_per_atom": 0, "cohesive_energy_eV_per_atom": 5.87, "band_gap_eV": 0.0, "states_at_fermi_level_per_eV_per_atom": 0.24, "unenhanced_sommerfeld_coefficient_mJ_per_K2_per_mol_of_atoms": 0.56, "density_g_per_cm3": 5.27, "volume_Å3_per_atom": 13.78, "magnetic_order": "none", "dimensions_of_bonding": 3, "is_polar": true, "nearest_neighbours_Å": {"B–B": 1.65, "Ru–B": 1.92, "Ca–B": 2.7}, "neighbours": {"Ca": "7 B at 2.70 to 3.14 Å and 7 Ru at 3.05 to 3.40 Å [1 more B at 3.38 Å]", "Ru1": "6 B (2 at 2.17, 2 at 2.20 and 2 at 2.24 Å), 2 Ru at 2.89 Å and 4 Ca (2 at 3.10 and 2 at 3.28 Å)", "Ru2": "5 B at 1.92 to 2.25 Å, 3 Ru (2 at 2.85 and 1 at 2.89 Å) and 1 Ca at 3.05 Å", "B1": "2 Ru at 1.92 Å (178° apart) and 4 Ca (2 at 2.70 and 2 at 2.71 Å)", "B2": "2 B at 1.65 and 1.72 Å (131° apart), 3 Ru (1 at 2.11, 1 at 2.17 and 1 at 2.20 Å) and 2 Ca at 2.86 and 2.91 Å", "B3": "1 B at 1.72 Å, 4 Ru at 2.11 to 2.25 Å and 3 Ca (1 at 2.89, 1 at 3.09 and 1 at 3.14 Å)"}, "shortest_distances_of_other_pairs_Å": {"Ca–Ca": 3.59}, "lowest_mixture_of_other_formulas": [{"formula": "CaRu2B2", "space_group": "I4/mmm", "share_of_atoms": 0.75, "formation_energy_eV_per_atom": -0.421, "structure_is_from": "Alexandria"}, {"formula": "CaB4", "space_group": "P4/mbm", "share_of_atoms": 0.25, "formation_energy_eV_per_atom": -0.466, "structure_is_from": "the Materials Project"}], "energy_above_that_mixture_meV_per_atom": -34}, "structure": {"cell": {"a": 10.329, "b": 4.053, "c": 7.947, "beta": 124.08}, "sites": [["Ca", "4c", 0.1616, 0, 0.7617], ["Ru", "2a", 0, 0.2246, 0], ["Ru", "4c", 0.1337, 0.4898, 0.4034], ["B", "2b", 0, 0.4979, 0.5], ["B", "4c", 0.0319, 0.7286, 0.1211], ["B", "4c", 0.1459, 0.0084, 0.312]], "relaxed_in": "r²SCAN", "before_relaxation": {"source": "a calculated one, made by putting other elements into a structure from the Materials Project or the Crystallography Open Database and relaxing it with the learned potential PET-OMat", "space_group": "C2", "cell": {"a": 10.427, "b": 4.071, "c": 7.946, "beta": 124.14}, "sites": [["Ca", "4c", 0.1622, 0, 0.766], ["Ru", "2a", 0, 0.2185, 0], ["Ru", "4c", 0.1347, 0.4884, 0.4057], ["B", "2b", 0, 0.4943, 0.5], ["B", "4c", 0.0333, 0.7234, 0.1226], ["B", "4c", 0.1409, 0.0053, 0.3139]]}}, "notes_on_the_results": {"notes": ["The relaxed crystal is itself among the listed phases, one built by analogy with a form of Ca₂Os₃B₅.", "No lower state came from starting with parallel spins."]}, "run_times": {"relaxation_and_ground_state": ["The learned potential PET-MAD, first guess at the structure, which DFT may not use (10 atoms): 12 s on 4 vCPUs (AMD EPYC).", "r²SCAN single point, 2 runs (10 atoms): 15 s (72 k-points, spin-polarised) and 15 s (240 k-points, light settings) on 4 vCPUs (AMD EPYC).", "r²SCAN single point, 3 runs (10 atoms): from 11 s (240 k-points, spin-polarised, light settings) to 20 s (720 k-points) on 16 vCPUs (AMD EPYC), summing to 45 s.", "r²SCAN relaxation (10 atoms, 288 k-points, 7 steps): 17 s on 16 vCPUs (AMD EPYC).", "r²SCAN single point with band energies (10 atoms, 375 k-points, bands at 432 k-points): 17 s on 16 vCPUs (AMD EPYC).", "Together these used 24 vCPU-minutes."]}}